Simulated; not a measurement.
{"formula": "Cu3GeCl2F6", "space_group": "C2/m", "property": "band gap", "method": {"name": "HSE06, without phonons or spin–orbit coupling", "program": "dft", "known_error": "In our tests HSE06 and r²SCAN disagreed on which magnets are half-metals, as on Co₂MnSi and Co₂FeSi, and we have no test of one spin's gap against measurement."}, "notes": ["HSE06 exaggerates a metal's splitting of the spins, and can make a half-metal of one that really has no such gap, or no moments.", "The calculation keeps the crystal's symmetry, so it could miss a gap that needs orbitals or charges to order, or atoms to pair.", "The remaining notes are on the crystal's structure and ground state.", "r²SCAN binds monovalent Cu in halides too weakly against divalent Cu and the metal, by 0.3 to 0.5 eV for each Cu atom in our tests against measurement. So it makes the real CuCl, CuBr and CuI unstable, and halides with less Cu too stable.", "Without a U, r²SCAN can turn an insulating oxide or halide with moments into a metal.", "r²SCAN can give a metal moments that are too large, or that the real one lacks, and can choose the wrong order."], "caution": "The crystal's structure or ground state is in some doubt; see the notes after the results.", "values": {"band_gap_eV": 0.0, "gap_of_one_spin_eV": 3.48, "sizes_of_the_largest_moments_within_atomic_spheres_μB": {"Cu": 0.58}}, "structure": {"cell": {"a": 11.998, "b": 6.048, "c": 4.642, "beta": 92.53}, "sites": [["Cu", "2a", 0, 0, 0], ["Cu", "4f", 0.25, 0.25, 0.5], ["Ge", "2d", 0, 0.5, 0.5], ["Cl", "4i", 0.1808, 0, 0.1901], ["F", "4i", 0.3714, 0, 0.6911], ["F", "8j", 0.0586, 0.2857, 0.7322]], "relaxed_in": "r²SCAN", "starting_structure": "a calculated one from the Alexandria database"}, "ground_state": {"method": "r²SCAN", "program": "dft", "energy_above_hull_meV_per_atom": 42, "band_gap_eV": 0.0, "magnetic_order": "ferromagnetic", "kind_of_order_is_decided_in_this_method": false}, "notes_on_the_results": {"notes": ["The bands touch, cross or nearly do, so any gap is under 0.05 eV.", "The band edges aren't followed once the gap has closed, so how far the bands overlap or have crossed is unknown.", "It is a half-metal in HSE06: the majority spin has a gap of 3.48 eV, with the Fermi level about 0.6 eV above the gap's lower edge.", "In r²SCAN it is a half-metal too.", "The remaining notes are on the crystal's structure and ground state.", "The magnetic order is undecided, since the lowest states are too close to rank with confidence.", "The ground state's Fermi level lies about 0.4 eV below a gap of about 1.8 eV, with 1 hole between them for every 12 atoms."]}, "run_times": {"this_property": ["HSE06 single point with band energies, 2 runs (12 atoms, 90 k-points, bands at 12 k-points, spin-polarised): 38 to 63 s each on 16 vCPUs.", "PBEsol+U single point, 2 runs (12 atoms, 18 k-points, spin-polarised): 10 to 13 s each on 4 vCPUs (Intel Xeon).", "PBEsol+U search for the lowest filling of the orbitals (12 atoms, 18 k-points, spin-polarised, light settings): 21 s on 4 vCPUs (Intel Xeon).", "Together these used 30 vCPU-minutes."]}}